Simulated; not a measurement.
{"formula": "CuCrZrS4", "space_group": "P2/m", "property": "band gap", "method": {"name": "HSE06, without phonons or spin–orbit coupling", "program": "dft", "known_error": "In our tests on 44 magnetic insulators of 3d metals, HSE06 missed the measured gap, mostly an edge of absorption, by 0.7 eV on average, and was usually too wide."}, "notes": ["Whether the gap is direct is judged in the zone of the magnetic cell, which is twice as large as the crystal's primitive cell and folds its bands.", "HSE06 can open a false gap in a magnetic chalcogenide, pnictide or intermetallic compound of V, Cr, Fe, Co or Ni that is really a metal, or make a real gap far too wide: in one of our tests three times the measured one.", "The remaining notes are on the crystal's structure and ground state.", "r²SCAN can choose the wrong magnetic order, or give one to a crystal that really has none."], "caution": "The crystal's structure or ground state is in some doubt; see the notes after the results.", "structure": {"cell": {"a": 5.878, "b": 3.573, "c": 6.109, "beta": 92.11}, "sites": [["Cu", "1a", 0, 0, 0], ["Cr", "1d", 0.5, 0, 0], ["Zr", "1h", 0.5, 0.5, 0.5], ["S", "2m", 0.2521, 0, 0.3124], ["S", "2n", 0.2595, 0.5, 0.8408]], "relaxed_in": "r²SCAN", "starting_structure": "a calculated one from the Materials Project"}, "values": {"band_gap_eV": 0.76, "gap_type": "direct", "least_direct_gap_eV": 0.76}, "ground_state": {"method": "r²SCAN", "program": "dft", "energy_above_hull_meV_per_atom": 75, "band_gap_eV": 0.25, "magnetic_order": "antiferromagnetic"}, "notes_on_the_results": {"notes": ["The remaining notes are on the crystal's structure and ground state.", "The crystal lies 75 meV per atom above another structure of this formula, one from the Materials Project in space group Imma.", "Calculated moments can open a gap as narrow as this crystal's in one that is really a metal, as r²SCAN's do in TaSe₂, though a real gap may also be wider."]}, "run_times": {"this_property": ["HSE06 single point with band energies, 2 runs (14 atoms, 36 k-points, spin-polarised): 42 s (bands at 5 k-points) and 69 s (bands at 4 k-points) on 16 vCPUs.", "PBEsol+U single point (14 atoms, 12 k-points, spin-polarised): 7 s on 4 vCPUs (AMD EPYC).", "HSE06 single point (14 atoms, 36 k-points, spin-polarised): 30 s on 16 vCPUs (AMD EPYC).", "Together these used 38 vCPU-minutes."]}}